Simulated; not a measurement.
{"what": "Modifying a surface, as before an etch: N replaced by 3 Br, on a rearranged form of bare β-Si₃N₄(0001)", "coverage": "6 exchanges in the cell, which is 4.0 per nm², or 2 for each (1×1) cell of the unreconstructed face", "series": "The coverage changes, through 1, 2, 3, 4 and 6 in the cell.", "method": "Plane-wave PAW DFT in our DFT code, with a smooth cutoff centred on 570 eV, a Γ-centred 2×2 mesh, a dipole correction, and Gaussian smearing of 0.02 eV, extrapolated to zero. Slabs and gases were relaxed in r²SCAN+rVV10. RPBE, rev-vdW-DF2 and HSE06 are single points on the r²SCAN+rVV10 structures and lattice, and of those only rev-vdW-DF2 has dispersion. The cell keeps the untreated lattice, so a modified layer can be strained. Energies have no zero-point, thermal or spin–orbit terms, and none is a barrier. Each slab's energy had a search for lower electronic states, spin-polarised ones included (a lighter one in HSE06). Each gas is the lowest of a few shapes, in each functional's own lowest spin, which needn't be the measured ground state.", "starting_surface": "H₁₈N₆₀Si₄₅, over 149.9 Å². The slab was cut from the bulk crystal, with five atomic planes. Its lowest layers are held at the bulk's places, and their cut bonds are capped with H. Its top was annealed with the learned potential PET-MAD-S 1.6, and r²SCAN+rVV10 then chose among several forms. This is the cleaved face, whose threefold Si and twofold N atoms have states in the gap. The crystal's own narrow channels run straight through the slab, to its held back. All that, and any count in its name, describes the surface as it was first made. A further search with nothing added, on learned potentials and then in DFT, found a rearranged form, which is the start here. Its energy against the first, in eV a cell, is -1.51 in r²SCAN+rVV10, -1.93 in RPBE and -1.71 in rev-vdW-DF2. Back bonds broken: 3 Si–N. New ones: 9 Si–N. Pairs of tetrahedra that share an edge, which may be unusually reactive: 9, against 0 at first. Atoms other than H, N, O, S and halogens that lie over 1.2 Å from the first places that they best match: 3 Si (up to 2.2 Å). A real surface needn't have this form.", "search": "Basin hopping with short anneals, on the learned potentials PET-MAD-XS and PET-MAD-S (1.6), which have no spin, tried 25,667 structures, with the added atoms on the surface, in its bonds and beneath it. From the lowest, 200 more were tried on another learned potential. The lowest from a search that began on the surface as it was first made was a start and a candidate too. The lowest structures at a neighbouring coverage (after a further search) and with other added elements were also tried here, first on a learned potential. The surface's own atoms could move, but none was added or lost beyond the exchange, which fixes only the net composition. A structure didn't count if a molecule had come off, if two like added atoms had bonded, if one lay among the held atoms, or if it stood over 6 Å above the starting top. DFT calculated 20 of them and relaxed 7, with PET-MAD-S choosing the optimiser's steps. The lowest in this cell needn't be the real surface's form, nor one that it can reach.", "known_errors": "This surface's values haven't been checked against measurements. On elemental metals, r²SCAN+rVV10 overbound 14 measured adatoms by a mean 12% of their bonds (0.41 eV), and RPBE erred by 5%. Against nine measured enthalpies of reactions among main-group gases, the bare electronic energies were off by a mean 2% (0.16 eV) in r²SCAN+rVV10, 8% in RPBE, 5% in rev-vdW-DF2 and 2% in HSE06. Against four of tungsten's fluorides, which also lack spin–orbit coupling, r²SCAN+rVV10 overbound by a mean 7% (0.9 eV). Removal energies haven't been checked against measurements, and aren't etch rates. They can jump by several eV between coverages, with how well the hole heals. Of about 1,600 whose remaining atoms another calculation also reached, a fifth were over 10% lower with the rest in its lowest known form. RPBE's removal energies can be far below the others'. In one test each on Si, TiN and HfO₂, relaxing the slabs in RPBE at its own volume raised them by 1, 5 and 19% (up to 0.65 eV), which closed under a fifth of that difference. A second search, twice as hard and from another seed, ended over 0.05 eV a cell above or below the first in 3 of 78 plain overlayers, and in 33 of 76 rebuilt layers. Those 33 differed by a median 3% of the mean reaction energy (0.04 eV), and four by over 10%. On the same structures and one k-point, VASP differed from our DFT code by a mean 0.7% in both 173 reaction energies (0.01 eV) and 100 removal energies (0.03 eV). Lower structures can still have been missed. A rebuilt layer's shift of levels depends on the structure that its search ended in, which all the methods share. In 76 such layers a second search moved it by a mean 22% (0.24 eV) in r²SCAN+rVV10, and by up to 2 eV, with a change of sign. It moved 78 plain overlayers' shifts by a mean 4%, and seven of those by 0.05 to 0.5 eV.", "lowest_structure_in_r²SCAN+rVV10": "Back bonds broken in the cell, besides those of the atoms that were exchanged: 5. Added atoms that lie beneath a neighbour: 0. Atoms other than H, N, O, S and halogens that lie over 1.2 Å from the starting places that they best match: 7 Si (up to 5.1 Å; 3 lifted by over 1.5 Å, and at most 3.6). New bonds among the surface's own atoms: 4 Si–N. These changes count from the rearranged start. Of the back bonds of the surface as it was first made it breaks fewer (3), so some may only undo that rearrangement.", "reaction_energies_eV (negative is downhill)": [{"reaction": "N(surface) + 3 HBr(g) → 3 Br(surface) + NH₃(g)", "mean_from_the_starting_surface": {"r²SCAN+rVV10": -3.23, "RPBE": -1.84, "rev-vdW-DF2": -2.89, "HSE06": -2.66}, "methods_on_its_sign": "they agree", "mean_from_4_to_6_in_the_cell": {"r²SCAN+rVV10": 0.38, "RPBE": 1.57, "rev-vdW-DF2": 0.44, "HSE06": 1.0}}, {"reaction": "N(surface) + 3/2 Br₂(g) → 3 Br(surface) + 1/2 N₂(g)", "mean_from_the_starting_surface": {"r²SCAN+rVV10": -3.81, "RPBE": -2.47, "rev-vdW-DF2": -3.38, "HSE06": -3.19}, "methods_on_its_sign": "they agree"}], "taking_off_an_atom": {"about": "The energy to take one atom of the surface into the gas, alone or with ligands from within 5 Å. PET-MAD-S ranked up to 12 unlike atoms that have enough within that reach, mostly with only their own and the nearest others, and DFT relaxed what the easiest of those left behind. That had no further search, so each value is an upper bound on its reaction's energy in this cell. A lone atom was taken from a modified site. Bonds and moves are net changes, since a like atom can drop into the hole. Only these products were tried.", "from_this_surface": [{"leaves_as": "SiBr₄(g)", "its_unpaired_electrons_in_r²SCAN+rVV10": 0, "energy_eV": {"r²SCAN+rVV10": 1.83, "RPBE": -0.9, "rev-vdW-DF2": 1.57, "HSE06": 0.53}, "methods_on_the_sign": "they disagree, though the two with dispersion agree", "bonds_cut": {"Si–N": 1, "Si–Br": 1}, "its_ligands": "It had 3 of its 4 ligands, and took 1 from other atoms.", "atoms_tried": 8, "largest_move_of_the_rest_Å": 1.07}]}, "the_modified_layer": {"about": "All in r²SCAN+rVV10, as means over each group. For the surface's own atoms, two numbers are the values before and after the modification. Bonds are judged by distance. A back bond joins two of the starting surface's atoms, other than H and terminal groups, and counts as broken once it's 25% longer or another atom has gone into it. ICOHP (more negative for a stronger covalent bond, and not a bond energy) and the bond order ICOBI come from our DFT code's own, still provisional projection, and compare only between bonds of the same elements. Bader's charges are left out where their basins are in doubt. Löwdin's depend on the projection, and show only trends.", "added_atoms": [{"atoms": "16 Br, bonded to 1 Si", "height_over_those_Å": 1.29, "Bader_charge_e": -0.7, "Löwdin_charge_e": -0.14, "Br–Si": {"length_Å": 2.197, "range_Å": [2.14, 2.25], "ICOHP_eV": -6.87, "ICOBI": 0.9}}, {"atoms": "2 Br, bonded to 2 Si", "height_over_those_Å": 1.14, "Bader_charge_e": -0.67, "Löwdin_charge_e": 0.01, "Br–Si": {"length_Å": 2.433, "range_Å": [2.26, 2.6], "ICOHP_eV": -4.17, "ICOBI": 0.57}}], "lowest_and_highest_added_atom_over_the_starting_top_Å": [-1.46, 4.56], "mean_distance_to_the_nearest_like_added_atom_Å": {"Br": 3.25}, "the_surface's_atoms": [{"atoms": "8 Si, bonded to 1 Br of the added atoms", "rise_Å": 0.09, "Bader_charge_e": [3.14, 3.1], "change_of_Löwdin_charge_e": -0.12, "back_bonds_an_atom": {"before": 3.9, "kept": 2.9, "broken": 0.2, "lost_in_the_exchange": 0.8, "new": {"N": 0.1}}, "kept_back_bonds": {"to": "N", "length_Å": [1.766, 1.72], "ICOHP_eV": [-7.69, -7.98], "ICOBI": [0.778, 0.799]}}, {"atoms": "2 Si, bonded to 2 Br of the added atoms", "rise_Å": 0.47, "Bader_charge_e": [3.07, 2.98], "change_of_Löwdin_charge_e": -0.25, "back_bonds_an_atom": {"before": 3.5, "kept": 2.5, "lost_in_the_exchange": 1.0}, "kept_back_bonds": {"to": "N", "length_Å": [1.777, 1.747], "ICOHP_eV": [-7.62, -7.81], "ICOBI": [0.813, 0.805]}}, {"atoms": "1 lifted Si, bonded to 2 Br of the added atoms", "rise_Å": 1.86, "Bader_charge_e": [3.14, 2.93], "change_of_Löwdin_charge_e": -0.31, "back_bonds_an_atom": {"before": 4.0, "kept": 2.0, "broken": 1.0, "lost_in_the_exchange": 1.0}, "kept_back_bonds": {"to": "N", "length_Å": [1.814, 1.755], "ICOHP_eV": [-6.85, -7.14], "ICOBI": [0.707, 0.766]}}, {"atoms": "2 lifted Si, bonded to 3 Br of the added atoms", "rise_Å": 2.76, "Bader_charge_e": [3.09, 2.86], "change_of_Löwdin_charge_e": -0.48, "back_bonds_an_atom": {"before": 3.5, "kept": 0.0, "broken": 1.0, "lost_in_the_exchange": 2.5, "new": {"N": 1.0}}}], "broken_back_bonds_in_the_cell": 5}, "levels_eV": {"about": "The edges are the highest filled and lowest empty levels on the mesh, from the vacuum over the top face. The whole slab's are often states of its untreated back, so the upper half's take only levels with a third or more of their weight above about the starting slab's middle, and can jump by 1 eV or more as a level crosses that share. They are a thin slab's, which may be surface states, and aren't the bulk's ionisation energy or electron affinity.", "edges": {"r²SCAN+rVV10": {"before": {"whole_slab": [-6.38, -3.11], "upper_half": [-6.38, -3.11]}, "after": {"whole_slab": [-5.79, -3.32], "upper_half": [-5.79, -3.32]}}, "HSE06": {"before": {"whole_slab": [-6.97, -2.82], "upper_half": [-6.97, -2.82]}, "after": {"whole_slab": [-6.33, -3.06], "upper_half": [-6.33, -3.06]}}}, "rise_of_the_vacuum_level_over_the_held_atoms'_potential": {"r²SCAN+rVV10": 0.22, "RPBE": 0.17, "rev-vdW-DF2": 0.11, "HSE06": 0.22}}, "other_structures": {"others_that_r²SCAN+rVV10_relaxed_to_within_0.01_to_0.2_eV_a_cell": 2}, "structure": {"about": "Relaxed in r²SCAN+rVV10, in Cartesian Å, and without its 60 deepest atoms.", "cell": [[13.158, 0.0, 0.0], [-6.579, 11.395, 0.0], [0.0, 0.0, 27.0]], "added": ["Br 0.56 10.16 14.05", "Br 2.62 7.38 13.05", "Br 3.67 10.77 12.72", "Br -1.29 7.93 12.06", "Br 0.05 1.06 12.06", "Br 0.47 4.54 11.74", "Br -1.95 11.13 11.34", "Br 8.27 5.37 11.18", "Br 6.49 9.21 11.12", "Br 4.36 4.93 11.08", "Br 10.60 2.96 10.94", "Br 7.65 1.21 10.89", "Br 2.78 2.21 10.52", "Br -4.06 8.08 9.58", "Br 3.90 9.77 9.55", "Br 1.86 6.70 9.45", "Br -1.59 6.36 9.45", "Br 10.82 1.01 8.03"], "others": ["Si 1.95 9.41 12.51", "N 1.21 9.44 10.96", "Si -0.53 9.58 10.75", "Si -0.41 2.77 10.74", "Si 7.55 9.51 9.20", "Si 1.40 9.16 9.20", "N 0.06 2.43 9.08", "Si 5.01 4.31 9.05", "N -0.23 9.65 9.03", "Si 7.89 5.04 9.01", "Si 7.10 2.15 8.99", "Si 1.45 1.39 8.98", "N -4.92 11.04 8.94", "N 5.44 2.68 8.92", "N 8.26 3.35 8.83", "N 6.28 5.51 8.81", "N 4.43 0.05 7.76", "N 6.71 9.10 7.69", "N -2.19 3.87 7.67", "Si -0.60 3.20 7.60", "Si -1.22 9.95 7.60", "N 4.40 7.52 7.59", "N 4.26 4.85 7.57", "Si 5.01 9.12 7.57", "Si 5.15 1.60 7.56", "N 6.86 1.25 7.54", "Si -3.84 11.23 7.53", "N 1.93 8.90 7.53", "N 8.73 5.32 7.51", "Si -1.54 5.47 7.49", "Si 9.29 3.66 7.49", "Si 5.43 6.14 7.48", "Si 2.70 7.36 7.47", "N 2.18 1.49 7.45", "N -2.35 8.82 7.43", "N 0.06 4.83 7.38", "Si 7.71 9.04 6.15", "Si -2.70 7.90 6.14", "N 4.59 9.98 6.13", "N -0.22 10.04 6.12", "Si 3.89 3.99 6.12", "N -0.17 2.37 6.12", "N 4.66 2.43 6.12", "N -4.46 10.44 6.11", "Si 1.46 9.79 6.11", "N 8.72 7.67 6.10", "Si 7.76 1.35 6.10", "Si 8.14 6.08 6.10", "N 2.14 6.54 6.09", "Si 1.13 5.11 6.09", "N 8.79 2.76 6.09", "N 6.39 6.20 6.07", "N 2.19 11.35 6.07", "N -1.99 6.29 6.07", "Si 1.56 2.22 6.06", "N 2.21 3.80 6.05", "Si 10.44 0.14 6.04"]}, "run_times": ["r²SCAN+rVV10 relaxation of the starting surface in our DFT code, with other functionals' single points, 2 runs (123 atoms): 472 to 1,099 s each on 16 vCPUs (AMD EPYC, Intel Xeon).", "r²SCAN+rVV10 relaxations of a gas in our DFT code, with other functionals' single points, 5 runs (2 to 5 atoms): 56 to 321 s each on 8 vCPUs (AMD EPYC, Intel Xeon).", "relaxations with the treatment undone, on the learned potential PET-MAD-S (1.6): 154 s on 16 vCPUs (AMD EPYC).", "HSE06 single points in our DFT code, from r²SCAN+rVV10's states, 2 runs (123 to 135 atoms): 32 to 62 s each on one H100.", "basin hopping on the learned potentials PET-MAD-XS and PET-MAD-S (1.6), 4 runs (135 atoms): 3,467 to 4,302 s each on 16 vCPUs (AMD EPYC, Intel Xeon).", "random changes to structures, with no calculation: 12 s on 4 vCPUs (AMD EPYC).", "relaxations with a learned potential, and not DFT, 3 runs (135 atoms): 2 to 27 s each on one shared H100.", "r²SCAN+rVV10 relaxations of a coverage's candidates in our DFT code, with other functionals' single points (135 atoms): 1,409 s on 16 vCPUs (AMD EPYC).", "r²SCAN+rVV10 relaxations of the surfaces that products leave behind, in our DFT code, with other functionals' single points (130 atoms): 686 s on 16 vCPUs (AMD EPYC)."]}